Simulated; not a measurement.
{"property": "migration barrier of a dopant or an impurity", "host": "WSe2", "host_structure": "bulk 2H", "guest": "B", "defect": "interstitial B", "charge": -1, "unpaired_electrons": 0, "choice_of_charge": "A rough first look in r²SCAN tried the charges +3, +1 and −1. This one was taken as the lowest of those over part of the gap. It needn't be the stable one at a given Fermi level.", "definition": "The highest point of the lowest path that was found on which the guest can travel without end in at least one direction, counted from the defect's lowest form (a form is a relaxed local minimum), at a fixed charge and spin. As for diffusion in equilibrium, the path needn't pass through that form, though a guest that starts there has to get out of it first. The guest may take a host atom's site while that atom stays beside it (within 3.3 Å for the lowest form, unless the path has a lower one, and about 4.7 Å on the way, or 0.3 Å more in the larger cell). It leaves out the energy to form the defect, and any trapping at others.", "method": "Plane-wave PAW DFT in our DFT code, on the host's measured lattice (Schutte et al., 1987, doi:10.1016/0022-4596(87)90057-0), with the supercell fixed and all atoms free, but for one far atom in each layer, whose two coordinates along the layer were fixed to keep the layers in register. Forms were relaxed from many starts and joined by climbing-image elastic bands, in r²SCAN at 420 eV, in 72 sites with one mean-value k-point. The search then went on from its low forms and hops in 192 sites with one mean-value k-point. In all it took 134 relaxations and 109 bands in r²SCAN. r²SCAN's barrier is from single points on the deciding structures, at 520 eV with 2×2×2 k-points. HSE06's adds to each of those the change from r²SCAN to HSE06 in the 72-site cell, where both relaxed the forms and the bands. HSE06 had no search of its own. The barrier has no spin polarisation. Single points at 420 eV, with the searches' k-points, then tested the lowest form and the highest saddle against r²SCAN's triplet and, if that lay under 2.5 eV above, against a start with opposite spins. Warnings about magnetism can come from those. A charged cell has a uniform background, and no correction, which would nearly cancel in a barrier. There is no zero-point, thermal, spin–orbit or added dispersion term.", "known_errors": "Against measured barriers of interstitials, r²SCAN missed 13 in covalent semiconductors, mostly silicon, by 0.11 eV on average (at worst 0.75 too low); 5 of H, Li and He in TiO₂, SnO₂ and In₂O₃ by 0.42 eV on average (at worst 1.15 too low); and 10 loosely measured ones, most in nitrides, by 0.43 eV on average (at worst 1.15 too low). HSE06 did about as well. None was of a halogen or in HfO₂, ZrO₂ or Al₂O₃, and a measured barrier can include trapping or be along a harder direction. The search can miss a lower form or path. A second one, with other random starts and twice the effort, moved 3 of 97 barriers by over 0.1 eV. VASP, on the same structures, came within 0.02 eV of 18 r²SCAN barriers of closed-shell defects in hosts with a gap, on average, and 0.11 at worst.", "migration_barrier_eV": {"r2SCAN": 1.49, "HSE06": 1.77}, "r2SCAN_barrier_is_for_travel": "within the (0 0 1) plane", "directions": {"about": "These are r²SCAN's as relaxed, and those by extent count from form A. Directions and planes are in the conventional cell, and stand for their equivalents, which together may span more dimensions than one path does. All but the lowest had a lighter search, and so are upper bounds.", "r2SCAN_barriers_by_extent_of_travel_eV": {"within the (0 0 1) plane": 1.53, "in all three dimensions": 2.82}}, "path": {"about": "Structures and energies here are r²SCAN's as relaxed, before the final single points, and energies count from form A. A letter stands for all of a form's copies by symmetry, and a hop may be taken either way. Up to five of the lowest forms are listed, with those on the path. Other atoms than those named may lie well off their sites.", "forms": {"A": {"r2SCAN_energy_eV": 0.0, "is": "B between the sites. Nearest to the guest are 3 W at 2.13 to 2.16 Å and 6 Se at 2.48 to 2.53 Å."}, "B": {"r2SCAN_energy_eV": 0.21, "is": "B 0.8 Å from a site of Se, with a displaced Se atom 1.8 Å from it. Nearest to the guest are 1 Se at 1.84 Å and 2 W at 2.13 Å."}, "C": {"r2SCAN_energy_eV": 1.22, "is": "B between the sites. Nearest to the guest are 1 Se at 2.03 Å, 2 W at 2.06 to 2.10 Å and 2 Se at 2.45 to 2.48 Å."}, "D": {"r2SCAN_energy_eV": 1.31, "is": "B between the sites. Nearest to the guest are 2 Se at 1.96 to 2.10 Å, 1 W at 2.07 Å and 1 W at 2.32 Å."}, "E": {"r2SCAN_energy_eV": 1.47, "is": "B between the sites. Nearest to the guest are 3 Se at 1.93 to 2.07 Å and 1 W at 2.04 Å."}}, "hops": [{"hop": 1, "between": ["A", "B"], "largest_moves": "B by 1.8 Å and Se by 1.1 Å", "r2SCAN_energies_along_it_eV": [0.0, 0.41, 1.26, 1.24, 1.53, 1.06, 0.3, 0.21], "is_the_highest": true, "its_moments_or_occupations_change_on_the_way": true}, {"hop": 2, "between": ["B", "B"], "largest_moves": "Se by 1.0 Å and B by 0.6 Å", "r2SCAN_energies_along_it_eV": [0.21, 0.34, 0.63, 0.29, 0.22]}], "a_sequence_of_hops_that_repeats": [1, 2, 1], "at_the_highest_saddle": "Nearest to the guest are 1 Se at 1.87 Å and 2 W at 2.02 to 2.12 Å."}, "r2SCAN_as_relaxed_by_sites_in_the_supercell_eV": {"72": 1.45, "192": 1.52, "72, for the larger cell's form and saddle": 1.57}, "structures": {"about": "The cells are the host's measured ones. The atoms are those within 4.5 Å of the guest, in Å from it, as r²SCAN relaxed them. The saddle needn't lie beside the lowest form.", "space_group": "P6_3/mmc (194)", "conventional_cell_ang": [[3.282, 0.0, 0.0], [-1.641, 2.842, 0.0], [0.0, 0.0, 12.96]], "supercell_ang": [[13.128, 0.0, 0.0], [-6.564, 11.369, 0.0], [0.0, 0.0, 25.92]], "lowest_form": ["B 0.00 0.00 0.00", "W 0.02 -2.13 0.00", "W -1.84 1.09 0.00", "W 1.87 1.08 0.00", "Se -1.63 -0.94 1.62", "Se -1.62 -0.93 -1.63", "Se 1.67 -0.94 1.63", "Se 1.67 -0.94 -1.63", "Se 0.02 1.93 1.63", "Se 0.02 1.93 -1.63", "W -3.28 -1.89 0.00", "W 3.32 -1.89 0.00", "W 0.02 3.83 0.00", "Se 0.02 -3.87 1.76", "Se 0.02 -3.87 -1.76", "Se -3.34 1.96 1.76", "Se -3.34 1.96 -1.76", "Se 3.37 1.95 1.76", "Se 3.37 1.95 -1.77"], "highest_saddle": ["B 0.00 0.00 0.00", "Se -0.75 -0.85 -1.49", "W 1.66 0.52 1.02", "W -2.01 0.26 0.60", "Se -0.29 -0.53 2.40", "W -0.35 -2.40 0.66", "Se 1.39 2.26 -0.83", "Se -1.93 2.28 -0.94", "Se 2.98 -0.53 -0.85", "W -0.26 3.24 0.77", "Se 1.35 -3.38 -0.92", "Se -1.95 2.21 2.34", "Se 1.35 2.42 2.56", "W 2.99 -2.44 0.78", "Se -3.78 -0.60 -0.94", "Se -2.02 -3.47 -0.93", "Se 3.12 -0.67 2.61", "Se 1.28 -3.38 2.36", "Se 1.33 0.38 -4.09", "Se -3.60 -0.57 2.39", "W -3.64 -2.47 0.73"]}, "warnings_in_any_run_including_those_set_aside": {"cutoff_below_recommended": "The cutoff of 420 eV is below the recommended 500 eV.", "lost_moment": "An atom or the cell lost its initial magnetic moment.", "neb_electronic_states": "The barrier may be based on energies from two different electronic states.", "neb_end_point": "The first end point has a residual force of 0.0917 eV/Å, so the barrier from this end point is underestimated.", "barrier_in_doubt": "The path is highest at an end point, so it has no barrier, to the accuracy of force_tolerance.", "changed_orbitals": "An atom's p, d or f electrons moved to other orbitals or atoms between two SCF runs.", "gap_may_close": "The band gap may be spurious or overestimated because this calculation uses exact exchange with too few k-points."}, "run_times": ["a first look at one charge, with several r²SCAN relaxations side by side, in our DFT code (73 atoms): 610 s on 16 vCPUs (AMD EPYC).", "a stretch of the search, which is many r²SCAN relaxations and elastic bands, in our DFT code, 5 runs (73 atoms): 2,496 to 6,784 s each on 16 vCPUs (AMD EPYC, Intel Xeon).", "r²SCAN single point, in our DFT code, 2 runs (73 atoms): 31 to 55 s each on 16 vCPUs (AMD EPYC).", "a stretch of the search, which is many r²SCAN relaxations and elastic bands, in our DFT code, 3 runs (193 atoms): 6,338 to 7,734 s each on 32 vCPUs (AMD EPYC).", "r²SCAN single point, at the higher cutoff and on the finer mesh, in our DFT code, 3 runs (193 atoms): 577 to 613 s each on 16 vCPUs (AMD EPYC).", "relaxations in r²SCAN and then in HSE06, in our DFT code (73 atoms): 163 s on 16 vCPUs (AMD EPYC).", "elastic bands in r²SCAN and then in HSE06, with their ends' relaxations, in our DFT code, 2 runs (73 atoms): 1,236 to 1,471 s each on 16 vCPUs (AMD EPYC).", "HSE06 single point, in our DFT code (73 atoms): 169 s on 16 vCPUs (AMD EPYC).", "r²SCAN single points that test a closed shell against spin-polarised states, in our DFT code (193 atoms): 656 s on 32 vCPUs (AMD EPYC).", "r²SCAN and HSE06 single points that test a closed shell against spin-polarised states, in our DFT code, 2 runs (73 atoms): 785 to 894 s each on 16 vCPUs (AMD EPYC)."]}